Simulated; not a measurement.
{"material": "A free film of antipolar orthorhombic (Pbca) ZrO2 with (211) faces, 5 layers of cations thick, at -1.5% biaxial strain, bare", "series": ["A free film of antipolar orthorhombic (Pbca) ZrO2 with (211) faces, 5 layers of cations thick, bare. What changes is the strain.", "A free film of ZrO2 with faces that come from the fluorite cube's {111}, 5 layers of cations thick, at -1.5% biaxial strain, bare. What changes is the phase and its face.", "A free film of a compound in the phase antipolar orthorhombic (Pbca) with (211) faces, 5 layers of cations thick, at -1.5% biaxial strain, bare. What changes is the compound."], "method": "Plane-wave PAW DFT in VASP 6.6.1, with static nuclei and a 600 eV cutoff, on a neutral periodic film of Zr40O80 with 14 Å of vacuum and a dipole correction. It was cut from the crystal's r²SCAN+rVV10 structure (indexed on a cell of 10.068, 5.263 and 5.085 Å at 90.0°, 90.0° and 90.0°), with a face of 7.208 × 12.260 Å at 88.8°. Energies are on a 1×1 k-mesh that is shifted off Γ. Levels are on a 2×2 one with Γ, which can miss a band's edge, and so are HSE06's energies, as differences from r²SCAN+rVV10's. One-shot HSE06 is HSE06's energy and levels on r²SCAN+rVV10's orbitals, without self-consistency. There is no vibrational energy, substrate or electrode. The learned potential PET-MAD, with an electrostatic term of ours, relaxed 407 arrangements of a face on 1 cut between the layers of cations, with the inside held, and then 21 whole films. It also relaxed 8 starts made from the forms that like films take at another thickness or strain, in a smaller cell or in a like compound. With steps from PET-MAD, r²SCAN+rVV10 relaxed 2 structures, and this is the lowest that keeps the phase. The others ended +0.19 eV from it. No larger cell was searched, and no other phase unless this film or a like one fell into it. Every atom was free, with no symmetry. The other functionals' values are single points on that structure and on its crystal's. By our own marks, a film keeps its phase if at most a twentieth of its middle layers' bonds break, as few are new, and as vectors they lie within 0.35 Å of the crystal's on average. A bond that moves by over 1.2 Å counts as broken.", "known_errors": ["r²SCAN+rVV10's bare surface energies, as means over Wulff shapes, against 17 measured on oxides, nearly all by calorimetry on powders: 28% off on average (our mark is 25%), and 7 are too large in size; the changes between them are 79% off (mark 50%), and 37 of 49 go the right way. This missed our marks. The measurements disagree too: monoclinic ZrO2 has 3.45 J/m² by its heat of solution (Radha et al., 2009), and 1.93 by that of adsorbing water (Drazin and Castro, 2015).", "r²SCAN+rVV10's shifts of the outer atoms, against 18 from diffraction on TiO2, Al2O3, MgO and ZnO: 64% off on average (our mark is 40%), and 12 are too large in size; 16 of 18 have the right sign. This missed our marks.", "The crystals' ionisation energies in HSE06, one-shot or self-consistent, against 9 from photoemission on oxides and GaN: 7% off on average (our mark is 10%), and 3 are too large in size; the changes between them are 71% off (mark 50%), and 24 of 27 go the right way. This missed our marks.", "A search with twice the effort, from another seed, found a lower form, by over 0.02 J/m², in 0 of 40 bare films that keep their phase. The largest gain was 0.00 J/m², or 0% of their mean surface energy.", "The records give the forms so found, but a film with no such start may have missed as much.", "In PBEsol, Quantum ESPRESSO's energies for each area differ from VASP's by 1.1% on average, in 82 of our bare films.", "On average over the 319 of our bare ZrO2 films that had both, one-shot HSE06 differs from self-consistent HSE06 by 0.2% in the energy for each area, +0.05 eV (+0.6%) in the ionisation energy and +0.12 eV (+2.4%) in the gap."], "thickness_at_the_crystal's_density_nm": 1.5, "r²SCAN+rVV10_phase": "Of the 106 bonds that its middle has as cut, it has broken 0, and it has made 0 new. As vectors they lie 0.03 Å from the crystal's. The coordination there is 6.8. So it keeps its phase.", "energies": {"about": "The film's energy over that of its crystal under the same strain, for the area of its two faces, so it's their mean.", "surface_energy_J_per_m2": {"r²SCAN+rVV10": 1.414, "r²SCAN": 1.165, "PBEsol": 1.119, "LDA": 1.369, "one-shot HSE06": 1.062, "spread_as_percent_of_the_main_value": 25}, "the_compound's_usual_phase": "monoclinic (P2₁/c)", "the_film's_energy_over_that_phase's_crystal_meV_per_cation": {"r²SCAN+rVV10": 431.0, "r²SCAN": 386.6, "PBEsol": 362.2, "LDA": 399.2, "one-shot HSE06": 364.4}, "its_own_crystal's_part_of_that_meV_per_cation": {"r²SCAN+rVV10": 41.0, "r²SCAN": 65.3, "PBEsol": 53.8, "LDA": 21.7, "one-shot HSE06": 71.7}}, "r²SCAN+rVV10_stress": {"about": "The film's stress beyond its crystal's, as the mean of its two faces. It's positive where a face would shrink, and x is along the cell's first axis.", "surface_stress_N_per_m": {"xx": 4.0, "yy": 3.93, "xy": 0.25}, "the_crystal's_own_GPa": {"xx": -6.39, "yy": -6.51, "xy": -0.61}}, "levels_eV": {"the_top's_vacuum_over_the_bottom's": {"r²SCAN+rVV10": 0.0, "r²SCAN": 0.0, "PBEsol": 0.0, "LDA": 0.0}, "about_the_edges": "Against the vacuum beside each face. The film's own edges are its last filled and first empty levels, wherever in the film they lie. The crystal's edges are those of the bulk, placed by the mean potential at the middle layers' cations, so they leave out surface states and confinement.", "the_film's_own_edges": {"r²SCAN+rVV10": {"top": {"ionisation_energy": 7.18, "electron_affinity": 3.15}, "bottom": {"ionisation_energy": 7.18, "electron_affinity": 3.15}, "gap": 4.02}, "one-shot HSE06": {"top": {"ionisation_energy": 7.92, "electron_affinity": 2.71}, "bottom": {"ionisation_energy": 7.92, "electron_affinity": 2.71}, "gap": 5.21}}, "the_crystal's_edges": {"r²SCAN+rVV10": {"top": {"ionisation_energy": 7.54, "electron_affinity": 3.18}, "bottom": {"ionisation_energy": 7.54, "electron_affinity": 3.18}, "gap": 4.36}, "one-shot HSE06": {"top": {"ionisation_energy": 8.3, "electron_affinity": 2.73}, "bottom": {"ionisation_energy": 8.3, "electron_affinity": 2.73}, "gap": 5.57}}}, "r²SCAN+rVV10_structure": {"about": "Coordinations are Hoppe's effective ones, with their weighted bond lengths. An anion's charge is Bader's, with its hydrogens'. A face's anions are those down to 1.2 Å under its outer layer of cations.", "space_group_within_0.05_A": "P-1", "its_cut_leaves_two_like_faces": true, "the_crystal": {"coordination": 6.8, "bond_A": 2.139, "bader_charge_e": 2.68, "anions": ["8 O on 3 cations at 2.11 Å, -1.33 e", "8 O on 4 cations at 2.17 Å, -1.34 e"]}, "layers_of_cations_from_the_top": {"coordination": [5.7, 6.8, 6.8, 6.8, 5.7], "bond_A": [2.117, 2.138, 2.138, 2.138, 2.117], "bader_charge_e": [2.65, 2.68, 2.68, 2.68, 2.65]}, "spacings_between_them_A": [3.009, 3.001, 3.001, 3.009], "their_changes_from_the_crystal's_percent": [0.5, 0.2, 0.2, 0.4], "each_face's_anions_and_any_foreign_ones_inside": {"top": ["3 O on 2 cations at 1.99 Å, -1.26 e", "8 O on 3 cations at 2.15 Å, -1.34 e", "4 O on 4 cations at 2.18 Å, -1.35 e"], "bottom": ["3 O on 2 cations at 1.99 Å, -1.26 e", "8 O on 3 cations at 2.15 Å, -1.34 e", "4 O on 4 cations at 2.18 Å, -1.35 e"]}, "cell_A": [[7.208, 0.0, 0.0], [0.247, 12.258, 0.0], [0.0, 0.0, 28.4]], "fractional_positions": {"O": "0.4930 0.0936 0.7535; 0.8792 0.9902 0.7468; 0.5953 0.4988 0.7456; 0.7489 0.2715 0.7438; 0.2142 0.7503 0.7396; 0.2391 0.2903 0.7380; 0.7238 0.7698 0.7362; 0.9948 0.5085 0.7227; 0.2428 0.9512 0.7202; 0.9871 0.1688 0.6915; 0.4781 0.6721 0.6880; 0.6156 0.9557 0.6781; 0.9742 0.6962 0.6780; 0.4782 0.2063 0.6775; 0.3468 0.4604 0.6754; 0.7369 0.3773 0.6670; 0.9847 0.9138 0.6501; 0.0943 0.3269 0.6413; 0.3543 0.8245 0.6409; 0.2400 0.0864 0.6388; 0.7176 0.5829 0.6359; 0.7355 0.1159 0.6313; 0.2188 0.6131 0.6256; 0.7221 0.7809 0.6132; 0.4766 0.3326 0.5961; 0.9775 0.5022 0.5845; 0.4709 0.9954 0.5833; 0.9669 0.0271 0.5747; 0.4776 0.5309 0.5745; 0.8501 0.2872 0.5706; 0.0968 0.7906 0.5699; 0.2228 0.1933 0.5621; 0.4662 0.7501 0.5440; 0.5994 0.1488 0.5355; 0.8343 0.6513 0.5349; 0.7267 0.9129 0.5330; 0.2100 0.4109 0.5301; 0.2224 0.9456 0.5232; 0.7123 0.4396 0.5202; 0.2122 0.6095 0.5088; 0.9676 0.1583 0.4912; 0.4675 0.3282 0.4798; 0.9576 0.8221 0.4768; 0.9698 0.3569 0.4700; 0.4533 0.8547 0.4670; 0.3456 0.1165 0.4651; 0.5805 0.6189 0.4645; 0.7138 0.0176 0.4560; 0.9571 0.5744 0.4379; 0.0832 0.9771 0.4301; 0.3298 0.4806 0.4294; 0.7022 0.2369 0.4255; 0.2132 0.7406 0.4253; 0.7091 0.7722 0.4166; 0.2024 0.2656 0.4156; 0.7033 0.4351 0.4040; 0.4579 0.9869 0.3868; 0.9611 0.1547 0.3744; 0.4446 0.6518 0.3687; 0.4623 0.1850 0.3641; 0.9401 0.6812 0.3612; 0.8257 0.9434 0.3591; 0.0858 0.4408 0.3587; 0.1954 0.8540 0.3499; 0.4432 0.3906 0.3330; 0.8332 0.3074 0.3246; 0.7019 0.5615 0.3225; 0.2058 0.0717 0.3220; 0.5646 0.8120 0.3219; 0.7019 0.0958 0.3120; 0.1930 0.5990 0.3085; 0.9373 0.8167 0.2798; 0.1852 0.2594 0.2773; 0.4562 0.9981 0.2639; 0.9410 0.4775 0.2619; 0.9657 0.0176 0.2605; 0.4314 0.4963 0.2562; 0.5849 0.2691 0.2544; 0.3009 0.7777 0.2532; 0.6871 0.6741 0.2465", "Zr": "0.5096 0.3570 0.7179; 0.9903 0.8586 0.7173; 0.7209 0.1006 0.7141; 0.2727 0.1214 0.7132; 0.9747 0.3375 0.7109; 0.7368 0.6117 0.7103; 0.4582 0.8393 0.7092; 0.2074 0.6095 0.7002; 0.9941 0.1801 0.6139; 0.4898 0.6832 0.6097; 0.7426 0.9460 0.6090; 0.2441 0.4414 0.6060; 0.4650 0.1680 0.6050; 0.9521 0.6723 0.6026; 0.2077 0.9328 0.6000; 0.7118 0.4302 0.5993; 0.4868 0.0072 0.5064; 0.9782 0.5107 0.5044; 0.7350 0.2701 0.5016; 0.2306 0.7727 0.5004; 0.9494 0.9950 0.4996; 0.4448 0.4977 0.4984; 0.2015 0.2571 0.4956; 0.6932 0.7605 0.4936; 0.4680 0.3376 0.4007; 0.9724 0.8348 0.4000; 0.2279 0.0954 0.3974; 0.7151 0.5997 0.3950; 0.9358 0.3264 0.3940; 0.4375 0.8217 0.3910; 0.6901 0.0846 0.3904; 0.1859 0.5876 0.3861; 0.9727 0.1584 0.2998; 0.7218 0.9286 0.2909; 0.4433 0.1563 0.2897; 0.2057 0.4304 0.2891; 0.9075 0.6463 0.2868; 0.4592 0.6671 0.2859; 0.1897 0.9093 0.2827; 0.6708 0.4110 0.2821"}}, "run_times": ["a crystal's r²SCAN+rVV10 relaxation in VASP, with steps from PET-MAD, 3 runs (12 to 24 atoms): 274 to 1,253 s each on 16 vCPUs (AMD EPYC, Intel Xeon).", "a search of the faces with the learned potential PET-MAD, 2 runs (120 atoms): 388 to 993 s each on 16 vCPUs (AMD EPYC, Intel Xeon).", "a film's r²SCAN+rVV10 relaxation in VASP, with steps from PET-MAD, 2 runs (120 atoms): 739 to 1,058 s each on 32 vCPUs (AMD EPYC).", "relaxations with the learned potential PET-MAD, 2 runs (120 atoms): 133 to 164 s each on 8 vCPUs (AMD EPYC).", "a film's single points in VASP, in r²SCAN+rVV10, r²SCAN, PBEsol and the LDA, with Bader's charges by critic2 (120 atoms): 2,412 s on 32 vCPUs (AMD EPYC).", "a film's one-shot HSE06 single point in VASP, after one in r²SCAN+rVV10 (120 atoms): 6,174 s on 32 vCPUs (Intel Xeon).", "a crystal's single points in VASP, in r²SCAN+rVV10, r²SCAN, PBEsol and the LDA, with Bader's charges by critic2, 2 runs (24 atoms): 391 to 438 s each on 8 vCPUs (AMD EPYC, Intel Xeon).", "a crystal's one-shot HSE06 single point in VASP, after one in r²SCAN+rVV10, 3 runs (24 atoms): 330 to 955 s each on 16 vCPUs (AMD EPYC).", "a crystal's single points in VASP, in r²SCAN+rVV10, r²SCAN, PBEsol and the LDA, with Bader's charges by critic2, 2 runs (12 to 24 atoms): 179 to 523 s each on 16 vCPUs (AMD EPYC).", "a crystal's one-shot HSE06 single point in VASP, after one in r²SCAN+rVV10 (12 atoms): 197 s on 8 vCPUs (AMD EPYC)."]}